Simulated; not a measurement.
{"formula": "Cs2SO4", "space_group": "Pnma", "property": "a calculation that gave no result", "of": "relaxed structure and ground state", "method": {"name": "r²SCAN", "program": "ABINIT 10.8.3", "in_general": "The crystal is relaxed with density functional theory in ABINIT, a plane-wave PAW code, using r²SCAN, a meta-GGA functional, with spin. DFT starts from a learned potential's guess (PET-MAD or PET-OMat) where that lies near the starting structure, and from the starting structure too where the guess goes far. A few collinear magnetic orders are tried wherever a moment survives, and the relaxation keeps the starting symmetry unless such an order lowers it. All this is at 0 K, for perfectly ordered crystals, without zero-point energy, spin–orbit coupling, a Hubbard U or long-range dispersion forces. ABINIT's PAW files are the JTH set, which was made with PBE. In our tests ABINIT's formation energies differed from those of another code, our DFT code, by 7 meV per atom in the median, but by 40 to 70 in some oxides, oxysalts, nitrides and fluorides."}, "notes": ["Its times may leave out other runs that it had begun."], "structure": {"relaxed_in": null, "starting_structure": "a measured one from the Crystallography Open Database", "before_relaxation": {"space_group": "Pnma", "cell": {"a": 8.239, "b": 6.256, "c": 10.937}, "sites": [["Cs", "4c", 0.0112, 0.25, 0.2015], ["Cs", "4c", 0.323, 0.25, 0.9094], ["S", "4c", 0.2594, 0.25, 0.5827], ["O", "4c", 0.2023, 0.25, 0.4546], ["O", "4c", 0.4374, 0.25, 0.5867], ["O", "8d", 0.1961, 0.0576, 0.6446]]}}, "notes_on_the_results": {"notes": ["It stopped with an error."]}, "run_times": {"this_calculation": ["ABINIT, r²SCAN single point, 2 runs (28 atoms): 11 min (36 k-points) and 11 min (12 k-points, spin-polarised, light settings) on 16 vCPUs (AMD EPYC).", "The learned potential PET-OMat, finite-difference Hessian to precondition DFT's relaxation (28 atoms): 7 s on 4 vCPUs (AMD EPYC).", "ABINIT, r²SCAN relaxation (28 atoms, 12 k-points, 3 steps): 21 min on 16 vCPUs (AMD EPYC).", "ABINIT, r²SCAN single point with band energies, unfinished, 2 runs (28 atoms): 10 min (36 k-points) and 12 min (24 k-points) on 16 vCPUs (AMD EPYC).", "Together these used 17 vCPU-hours."]}}